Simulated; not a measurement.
{"series": "Wet etching of Si(OH)₃–N(SiH₃)₂, with 3 further water molecules", "what_changes": "the etchant", "about": "These values are gathered from the members' own records, and the series may have further members that aren't given here. A pair of members is compared in the methods that have both. The methods disagree on it if two put it in opposite orders, each by more than any stated margin, and it's otherwise too close to tell if one is within that margin. Signs are counted likewise. A percentage is null where the mean size is within the margin. Agreement between methods doesn't show that they're right.", "quantities": [{"quantity": "the free-energy barrier at 25 °C, in kJ/mol, as the largest rise from the separate reactants, their complex or an intermediate", "methods_and_checks": ["Each cluster is a free molecule, whose name gives the bond that breaks after a dash, or as atoms 1 and 2 of its SMILES, and one step's rate isn't a film's etch rate. The functionals' values are def2-TZVPD single points by PySCF 2.15.1, in SMD water unless another continuum is named, on B3LYP-D4's structures, which a learned potential proposed, and with B3LYP-D4's vibrations. Any CCSD(T) is Psi4 1.11's DLPNO, with MP2's correction to the basis limit and ωB97M-V's solvation. The separate reactants are the cluster alone, and the etchant with its waters, each at 1 mol/L but for water, which is pure. Every method's barrier is along the path whose top is the lowest found by ωB97M-V, though it may start from a minimum beside that path, and every method's highest free energy is on that same path, which needn't be the lowest by the other methods. These calculations missed their check against measurements. ωB97M-V's barriers are 13 kJ/mol (17%) off on average for molecules in water, and order 49 of 53 clearly different pairs rightly, but its differences are about as far off as the measured ones are large. Against films' etch rates it's 27 kJ/mol (30%) off for Si, Ge and their compounds, and 44 (54%) too low for metals' oxides. It orders only 24 of 35 clear pairs of films rightly, and wrongly makes nitride faster than silica in dilute HF, and Ge slower than Si in H₂O₂.", {"for": ["OH⁻", "H₃O⁺ (hydrolysis)", "water, helped by HF", "water, helped by F⁻", "water, helped by H₃PO₄", "water, helped by H₂PO₄⁻", "water, helped by H₂SO₄", "water, helped by NH₃", "water, helped by NH₄⁺", "water, helped by ethylenediamine", "OH⁻ with N(CH₃)₄⁺", "water, helped by acetic acid"], "about": "Water's own path also runs in such a bath, so a barrier above water's doesn't mean that this etchant slows the step."}, {"for": ["two HF", "HF with H₃O⁺", "F⁻ with NH₄⁺", "HF₂⁻ with NH₄⁺", "HF with HCl", "HF with acetic acid", "HF with H₃PO₄", "H₃PO₄ with H₃O⁺", "H₂SO₄", "water, helped by H₂SO₄", "HCl", "OH⁻ with N(CH₃)₄⁺"], "about": "The etchant's parts start together, and the cost of bringing them together from a dilute bath is left out."}], "members": [{"member": "water", "note": "Associative.", "ωB97M-V": 102.1, "PBE0-D3(BJ)": 94.8, "r²SCAN-D4": 87.9, "LC-ωPBE-D3(BJ)": 98.0, "CCSD(T)": 115.0, "ωB97M-V in C-PCM": 107.3}, {"member": "OH⁻", "note": "Associative.", "ωB97M-V": 68.6, "PBE0-D3(BJ)": 75.4, "r²SCAN-D4": 71.1, "LC-ωPBE-D3(BJ)": 78.5, "CCSD(T)": 69.8, "ωB97M-V in C-PCM": 65.9}, {"member": "H₃O⁺ (hydrolysis)", "note": "Associative.", "ωB97M-V": 67.5, "PBE0-D3(BJ)": 74.0, "r²SCAN-D4": 71.9, "LC-ωPBE-D3(BJ)": 74.6, "CCSD(T)": 71.6, "ωB97M-V in C-PCM": 56.0}, {"member": "HF", "note": "Associative.", "ωB97M-V": 61.9, "PBE0-D3(BJ)": 63.1, "r²SCAN-D4": 55.0, "LC-ωPBE-D3(BJ)": 62.5, "CCSD(T)": 74.9, "ωB97M-V in C-PCM": 76.0}, {"member": "F⁻", "note": "Associative.", "ωB97M-V": 80.1, "PBE0-D3(BJ)": 80.5, "r²SCAN-D4": 68.7, "LC-ωPBE-D3(BJ)": 83.6, "CCSD(T)": 86.2, "ωB97M-V in C-PCM": 73.8}, {"member": "HF₂⁻", "note": "Associative.", "ωB97M-V": 75.8, "PBE0-D3(BJ)": 71.8, "r²SCAN-D4": 55.8, "LC-ωPBE-D3(BJ)": 79.9, "CCSD(T)": 88.0, "ωB97M-V in C-PCM": 74.3}, {"member": "two HF", "note": "Associative. Its zero leaves out the coming together of HF and HF from a dilute bath, whose free energy is +4 kJ/mol by ωB97M-V at 1 mol/L, from three waters round each.", "ωB97M-V": 62.8, "PBE0-D3(BJ)": 66.8, "r²SCAN-D4": 61.3, "LC-ωPBE-D3(BJ)": 65.1, "ωB97M-V in C-PCM": 73.6}, {"member": "H₂F₃⁻", "note": "Associative.", "ωB97M-V": 50.2, "PBE0-D3(BJ)": 58.9, "r²SCAN-D4": 49.5, "LC-ωPBE-D3(BJ)": 59.3, "ωB97M-V in C-PCM": 62.0}, {"member": "HF with H₃O⁺", "note": "Associative. Its zero leaves out the coming together of HF and H₃O⁺ from a dilute bath, whose free energy is +21 kJ/mol by ωB97M-V at 1 mol/L, from three waters round each.", "ωB97M-V": 53.2, "PBE0-D3(BJ)": 60.2, "r²SCAN-D4": 56.9, "LC-ωPBE-D3(BJ)": 57.3, "CCSD(T)": 59.2, "ωB97M-V in C-PCM": 46.1}, {"member": "F⁻ with NH₄⁺", "note": "Associative. Its zero leaves out the coming together of F⁻ and NH₄⁺ from a dilute bath, whose free energy is −6 kJ/mol by ωB97M-V at 1 mol/L, from three waters round each.", "ωB97M-V": 68.8, "PBE0-D3(BJ)": 65.9, "r²SCAN-D4": 59.2, "LC-ωPBE-D3(BJ)": 73.5, "ωB97M-V in C-PCM": 59.2}, {"member": "HF₂⁻ with NH₄⁺", "note": "Associative. Its zero leaves out the coming together of HF₂⁻ and NH₄⁺ from a dilute bath, whose free energy is +11 kJ/mol by ωB97M-V at 1 mol/L, from three waters round each.", "ωB97M-V": 62.6, "PBE0-D3(BJ)": 73.0, "r²SCAN-D4": 64.7, "LC-ωPBE-D3(BJ)": 72.3, "ωB97M-V in C-PCM": 65.6}, {"member": "HF with HCl", "note": "Associative. Its zero leaves out the coming together of Cl⁻, H₃O⁺ and HF from a dilute bath, whose free energy is +45 kJ/mol by ωB97M-V at 1 mol/L, from three waters round each.", "ωB97M-V": 50.0, "PBE0-D3(BJ)": 56.9, "r²SCAN-D4": 53.5, "LC-ωPBE-D3(BJ)": 56.1, "ωB97M-V in C-PCM": 46.3}, {"member": "HF with acetic acid", "note": "Associative. Its zero leaves out the coming together of C₂H₄O₂ and HF from a dilute bath, whose free energy is +5 kJ/mol by ωB97M-V at 1 mol/L, from three waters round each.", "ωB97M-V": 63.4, "PBE0-D3(BJ)": 64.8, "r²SCAN-D4": 54.1, "LC-ωPBE-D3(BJ)": 65.3, "ωB97M-V in C-PCM": 71.8}, {"member": "HF with H₃PO₄", "note": "Associative. Its zero leaves out the coming together of HF and H₃PO₄ from a dilute bath, whose free energy is +3 kJ/mol by ωB97M-V at 1 mol/L, from three waters round each.", "ωB97M-V": 58.1, "PBE0-D3(BJ)": 57.2, "r²SCAN-D4": 51.1, "LC-ωPBE-D3(BJ)": 59.3, "ωB97M-V in C-PCM": 62.8}, {"member": "water, helped by HF", "note": "Associative.", "ωB97M-V": 80.5, "PBE0-D3(BJ)": 84.8, "r²SCAN-D4": 77.3, "LC-ωPBE-D3(BJ)": 84.6, "ωB97M-V in C-PCM": 80.2}, {"member": "water, helped by F⁻", "note": "Direct.", "ωB97M-V": 113.1, "PBE0-D3(BJ)": 112.8, "r²SCAN-D4": 100.2, "LC-ωPBE-D3(BJ)": 117.1, "ωB97M-V in C-PCM": 104.8}, {"member": "H₃PO₄", "note": "Associative.", "ωB97M-V": 72.1, "PBE0-D3(BJ)": 73.6, "r²SCAN-D4": 68.4, "LC-ωPBE-D3(BJ)": 75.2, "ωB97M-V in C-PCM": 70.2}, {"member": "H₂PO₄⁻", "note": "Associative.", "ωB97M-V": 67.2, "PBE0-D3(BJ)": 62.1, "r²SCAN-D4": 56.9, "LC-ωPBE-D3(BJ)": 60.0, "ωB97M-V in C-PCM": 63.3}, {"member": "H₃PO₄ with H₃O⁺", "note": "Associative. Its zero leaves out the coming together of H₃PO₄ and H₃O⁺ from a dilute bath, whose free energy is +10 kJ/mol by ωB97M-V at 1 mol/L, from three waters round each.", "ωB97M-V": 63.7, "PBE0-D3(BJ)": 66.8, "r²SCAN-D4": 65.6, "LC-ωPBE-D3(BJ)": 70.0, "ωB97M-V in C-PCM": 64.2}, {"member": "water, helped by H₃PO₄", "note": "Associative.", "ωB97M-V": 76.6, "PBE0-D3(BJ)": 76.6, "r²SCAN-D4": 73.1, "LC-ωPBE-D3(BJ)": 79.0, "ωB97M-V in C-PCM": 74.9}, {"member": "water, helped by H₂PO₄⁻", "note": "Associative.", "ωB97M-V": 82.3, "PBE0-D3(BJ)": 82.5, "r²SCAN-D4": 78.9, "LC-ωPBE-D3(BJ)": 81.2, "ωB97M-V in C-PCM": 85.2}, {"member": "H₂SO₄", "note": "Associative. Its zero leaves out the coming together of HSO₄⁻ and H₃O⁺ from a dilute bath, whose free energy is +21 kJ/mol by ωB97M-V at 1 mol/L, from three waters round each.", "ωB97M-V": 41.8, "PBE0-D3(BJ)": 46.4, "r²SCAN-D4": 45.8, "LC-ωPBE-D3(BJ)": 43.3, "ωB97M-V in C-PCM": 28.4}, {"member": "water, helped by H₂SO₄", "note": "Associative. Its zero leaves out the coming together of HSO₄⁻ and H₃O⁺ from a dilute bath, whose free energy is +13 kJ/mol by ωB97M-V at 1 mol/L, from three waters round each.", "ωB97M-V": 48.3, "PBE0-D3(BJ)": 55.4, "r²SCAN-D4": 51.4, "LC-ωPBE-D3(BJ)": 51.7}, {"member": "HCl", "note": "Direct. Its zero leaves out the coming together of Cl⁻ and H₃O⁺ from a dilute bath, whose free energy is +22 kJ/mol by ωB97M-V at 1 mol/L, from three waters round each.", "ωB97M-V": 55.0, "PBE0-D3(BJ)": 64.6, "r²SCAN-D4": 64.2, "LC-ωPBE-D3(BJ)": 59.7, "ωB97M-V in C-PCM": 50.5}, {"member": "NH₃", "note": "Associative.", "ωB97M-V": 112.0, "PBE0-D3(BJ)": 113.2, "r²SCAN-D4": 107.4, "LC-ωPBE-D3(BJ)": 116.1, "ωB97M-V in C-PCM": 113.8}, {"member": "water, helped by NH₃", "note": "Associative.", "ωB97M-V": 75.0, "PBE0-D3(BJ)": 70.4, "r²SCAN-D4": 61.0, "LC-ωPBE-D3(BJ)": 71.1, "ωB97M-V in C-PCM": 80.0}, {"member": "water, helped by NH₄⁺", "note": "Associative.", "ωB97M-V": 107.6, "PBE0-D3(BJ)": 102.1, "r²SCAN-D4": 89.5, "LC-ωPBE-D3(BJ)": 108.2, "ωB97M-V in C-PCM": 110.5}, {"member": "water, helped by ethylenediamine", "note": "Associative.", "ωB97M-V": 63.5, "PBE0-D3(BJ)": 63.8, "r²SCAN-D4": 59.3, "LC-ωPBE-D3(BJ)": 59.5, "ωB97M-V in C-PCM": 60.4}, {"member": "OH⁻ with N(CH₃)₄⁺", "note": "Associative. Its zero leaves out the coming together of C₄H₁₂N⁺ and OH⁻ from a dilute bath, whose free energy is +6 kJ/mol by ωB97M-V at 1 mol/L, from three waters round each.", "ωB97M-V": 61.7, "PBE0-D3(BJ)": 68.6, "r²SCAN-D4": 67.0, "LC-ωPBE-D3(BJ)": 67.7, "ωB97M-V in C-PCM": 75.8}, {"member": "NH₂O⁻", "note": "Associative.", "ωB97M-V": 70.7, "PBE0-D3(BJ)": 78.9, "r²SCAN-D4": 71.0, "LC-ωPBE-D3(BJ)": 80.1, "ωB97M-V in C-PCM": 74.7}, {"member": "NH₂OH, by its O", "note": "Associative.", "ωB97M-V": 83.1, "PBE0-D3(BJ)": 76.4, "r²SCAN-D4": 69.1, "LC-ωPBE-D3(BJ)": 79.5, "ωB97M-V in C-PCM": 85.3}, {"member": "HO₂⁻, keeping its O–O bond", "note": "Associative.", "ωB97M-V": 69.1, "PBE0-D3(BJ)": 76.8, "r²SCAN-D4": 68.0, "LC-ωPBE-D3(BJ)": 72.4, "ωB97M-V in C-PCM": 69.0}, {"member": "H₂O₂, keeping its O–O bond", "note": "Associative.", "ωB97M-V": 102.1, "PBE0-D3(BJ)": 97.2, "r²SCAN-D4": 84.8, "LC-ωPBE-D3(BJ)": 101.7, "ωB97M-V in C-PCM": 106.3}, {"member": "acetic acid", "note": "Associative.", "ωB97M-V": 80.5, "PBE0-D3(BJ)": 76.2, "r²SCAN-D4": 71.9, "LC-ωPBE-D3(BJ)": 79.7, "ωB97M-V in C-PCM": 83.3}, {"member": "water, helped by acetic acid", "note": "Associative. Its record lists a doubt.", "ωB97M-V": 83.1, "PBE0-D3(BJ)": 83.9, "r²SCAN-D4": 76.4, "LC-ωPBE-D3(BJ)": 86.4, "ωB97M-V in C-PCM": 85.0}]}, {"quantity": "the path's highest free energy above the separate reactants at 25 °C, in kJ/mol", "methods_and_checks": ["Each cluster is a free molecule, whose name gives the bond that breaks after a dash, or as atoms 1 and 2 of its SMILES, and one step's rate isn't a film's etch rate. The functionals' values are def2-TZVPD single points by PySCF 2.15.1, in SMD water unless another continuum is named, on B3LYP-D4's structures, which a learned potential proposed, and with B3LYP-D4's vibrations. Any CCSD(T) is Psi4 1.11's DLPNO, with MP2's correction to the basis limit and ωB97M-V's solvation. The separate reactants are the cluster alone, and the etchant with its waters, each at 1 mol/L but for water, which is pure. Every method's barrier is along the path whose top is the lowest found by ωB97M-V, though it may start from a minimum beside that path, and every method's highest free energy is on that same path, which needn't be the lowest by the other methods. These calculations missed their check against measurements. ωB97M-V's barriers are 13 kJ/mol (17%) off on average for molecules in water, and order 49 of 53 clearly different pairs rightly, but its differences are about as far off as the measured ones are large. Against films' etch rates it's 27 kJ/mol (30%) off for Si, Ge and their compounds, and 44 (54%) too low for metals' oxides. It orders only 24 of 35 clear pairs of films rightly, and wrongly makes nitride faster than silica in dilute HF, and Ge slower than Si in H₂O₂.", {"for": ["OH⁻", "H₃O⁺ (hydrolysis)", "water, helped by HF", "water, helped by F⁻", "water, helped by H₃PO₄", "water, helped by H₂PO₄⁻", "water, helped by H₂SO₄", "water, helped by NH₃", "water, helped by NH₄⁺", "water, helped by ethylenediamine", "OH⁻ with N(CH₃)₄⁺", "water, helped by acetic acid"], "about": "Water's own path also runs in such a bath, so a barrier above water's doesn't mean that this etchant slows the step."}, {"for": ["two HF", "HF with H₃O⁺", "F⁻ with NH₄⁺", "HF₂⁻ with NH₄⁺", "HF with HCl", "HF with acetic acid", "HF with H₃PO₄", "H₃PO₄ with H₃O⁺", "H₂SO₄", "water, helped by H₂SO₄", "HCl", "OH⁻ with N(CH₃)₄⁺"], "about": "The etchant's parts start together, and the cost of bringing them together from a dilute bath is left out."}], "members": [{"member": "water", "ωB97M-V": 102.1, "PBE0-D3(BJ)": 94.8, "r²SCAN-D4": 87.9, "LC-ωPBE-D3(BJ)": 98.0, "CCSD(T)": 115.0, "ωB97M-V in C-PCM": 107.3}, {"member": "OH⁻", "ωB97M-V": 50.2, "PBE0-D3(BJ)": 53.8, "r²SCAN-D4": 46.2, "LC-ωPBE-D3(BJ)": 64.6, "CCSD(T)": 53.0, "ωB97M-V in C-PCM": 43.4}, {"member": "H₃O⁺ (hydrolysis)", "ωB97M-V": 67.5, "PBE0-D3(BJ)": 74.0, "r²SCAN-D4": 71.9, "LC-ωPBE-D3(BJ)": 74.6, "CCSD(T)": 71.6, "ωB97M-V in C-PCM": 56.0}, {"member": "HF", "ωB97M-V": 61.9, "PBE0-D3(BJ)": 63.1, "r²SCAN-D4": 55.0, "LC-ωPBE-D3(BJ)": 62.5, "CCSD(T)": 74.9, "ωB97M-V in C-PCM": 76.0}, {"member": "F⁻", "ωB97M-V": 80.1, "PBE0-D3(BJ)": 80.5, "r²SCAN-D4": 68.7, "LC-ωPBE-D3(BJ)": 83.6, "CCSD(T)": 86.2, "ωB97M-V in C-PCM": 73.8}, {"member": "HF₂⁻", "ωB97M-V": 75.8, "PBE0-D3(BJ)": 71.8, "r²SCAN-D4": 55.8, "LC-ωPBE-D3(BJ)": 79.9, "CCSD(T)": 88.0, "ωB97M-V in C-PCM": 74.3}, {"member": "two HF", "ωB97M-V": 62.8, "PBE0-D3(BJ)": 66.8, "r²SCAN-D4": 61.3, "LC-ωPBE-D3(BJ)": 65.1, "ωB97M-V in C-PCM": 73.6}, {"member": "H₂F₃⁻", "ωB97M-V": 50.2, "PBE0-D3(BJ)": 58.9, "r²SCAN-D4": 47.6, "LC-ωPBE-D3(BJ)": 59.3, "ωB97M-V in C-PCM": 62.0}, {"member": "HF with H₃O⁺", "ωB97M-V": 53.2, "PBE0-D3(BJ)": 60.2, "r²SCAN-D4": 56.9, "LC-ωPBE-D3(BJ)": 57.3, "CCSD(T)": 59.2, "ωB97M-V in C-PCM": 46.1}, {"member": "F⁻ with NH₄⁺", "ωB97M-V": 68.8, "PBE0-D3(BJ)": 65.9, "r²SCAN-D4": 59.2, "LC-ωPBE-D3(BJ)": 73.5, "ωB97M-V in C-PCM": 59.2}, {"member": "HF₂⁻ with NH₄⁺", "ωB97M-V": 62.6, "PBE0-D3(BJ)": 73.0, "r²SCAN-D4": 64.7, "LC-ωPBE-D3(BJ)": 72.3, "ωB97M-V in C-PCM": 65.6}, {"member": "HF with HCl", "ωB97M-V": 50.0, "PBE0-D3(BJ)": 56.9, "r²SCAN-D4": 53.5, "LC-ωPBE-D3(BJ)": 56.1, "ωB97M-V in C-PCM": 46.3}, {"member": "HF with acetic acid", "ωB97M-V": 63.4, "PBE0-D3(BJ)": 64.8, "r²SCAN-D4": 54.1, "LC-ωPBE-D3(BJ)": 65.3, "ωB97M-V in C-PCM": 71.8}, {"member": "HF with H₃PO₄", "ωB97M-V": 58.1, "PBE0-D3(BJ)": 57.2, "r²SCAN-D4": 51.1, "LC-ωPBE-D3(BJ)": 59.3, "ωB97M-V in C-PCM": 62.8}, {"member": "water, helped by HF", "ωB97M-V": 80.5, "PBE0-D3(BJ)": 84.8, "r²SCAN-D4": 77.3, "LC-ωPBE-D3(BJ)": 84.6, "ωB97M-V in C-PCM": 80.2}, {"member": "water, helped by F⁻", "ωB97M-V": 113.1, "PBE0-D3(BJ)": 112.8, "r²SCAN-D4": 100.2, "LC-ωPBE-D3(BJ)": 117.1, "ωB97M-V in C-PCM": 104.8}, {"member": "H₃PO₄", "ωB97M-V": 72.1, "PBE0-D3(BJ)": 73.6, "r²SCAN-D4": 68.4, "LC-ωPBE-D3(BJ)": 75.2, "ωB97M-V in C-PCM": 70.2}, {"member": "H₂PO₄⁻", "ωB97M-V": 67.2, "PBE0-D3(BJ)": 62.1, "r²SCAN-D4": 56.8, "LC-ωPBE-D3(BJ)": 60.0, "ωB97M-V in C-PCM": 63.3}, {"member": "H₃PO₄ with H₃O⁺", "ωB97M-V": 63.7, "PBE0-D3(BJ)": 66.8, "r²SCAN-D4": 65.6, "LC-ωPBE-D3(BJ)": 70.0, "ωB97M-V in C-PCM": 64.2}, {"member": "water, helped by H₃PO₄", "ωB97M-V": 76.6, "PBE0-D3(BJ)": 76.6, "r²SCAN-D4": 73.1, "LC-ωPBE-D3(BJ)": 79.0, "ωB97M-V in C-PCM": 74.9}, {"member": "water, helped by H₂PO₄⁻", "ωB97M-V": 82.3, "PBE0-D3(BJ)": 81.7, "r²SCAN-D4": 76.1, "LC-ωPBE-D3(BJ)": 81.2, "ωB97M-V in C-PCM": 81.7}, {"member": "H₂SO₄", "ωB97M-V": 41.8, "PBE0-D3(BJ)": 46.4, "r²SCAN-D4": 45.8, "LC-ωPBE-D3(BJ)": 43.3, "ωB97M-V in C-PCM": 28.4}, {"member": "water, helped by H₂SO₄", "ωB97M-V": 48.3, "PBE0-D3(BJ)": 55.4, "r²SCAN-D4": 51.4, "LC-ωPBE-D3(BJ)": 51.7}, {"member": "HCl", "ωB97M-V": 55.0, "PBE0-D3(BJ)": 64.6, "r²SCAN-D4": 64.2, "LC-ωPBE-D3(BJ)": 59.7, "ωB97M-V in C-PCM": 50.5}, {"member": "NH₃", "ωB97M-V": 112.0, "PBE0-D3(BJ)": 113.2, "r²SCAN-D4": 107.4, "LC-ωPBE-D3(BJ)": 116.1, "ωB97M-V in C-PCM": 113.8}, {"member": "water, helped by NH₃", "ωB97M-V": 75.0, "PBE0-D3(BJ)": 70.4, "r²SCAN-D4": 59.6, "LC-ωPBE-D3(BJ)": 71.1, "ωB97M-V in C-PCM": 80.0}, {"member": "water, helped by NH₄⁺", "ωB97M-V": 107.6, "PBE0-D3(BJ)": 102.1, "r²SCAN-D4": 89.5, "LC-ωPBE-D3(BJ)": 108.2, "ωB97M-V in C-PCM": 110.5}, {"member": "water, helped by ethylenediamine", "ωB97M-V": 63.5, "PBE0-D3(BJ)": 59.3, "r²SCAN-D4": 51.7, "LC-ωPBE-D3(BJ)": 59.5, "ωB97M-V in C-PCM": 60.4}, {"member": "OH⁻ with N(CH₃)₄⁺", "ωB97M-V": 40.8, "PBE0-D3(BJ)": 44.0, "r²SCAN-D4": 40.7, "LC-ωPBE-D3(BJ)": 50.8, "ωB97M-V in C-PCM": 39.8}, {"member": "NH₂O⁻", "ωB97M-V": 49.3, "PBE0-D3(BJ)": 52.9, "r²SCAN-D4": 44.1, "LC-ωPBE-D3(BJ)": 60.2, "ωB97M-V in C-PCM": 45.6}, {"member": "NH₂OH, by its O", "ωB97M-V": 83.1, "PBE0-D3(BJ)": 76.4, "r²SCAN-D4": 69.1, "LC-ωPBE-D3(BJ)": 79.5, "ωB97M-V in C-PCM": 85.3}, {"member": "HO₂⁻, keeping its O–O bond", "ωB97M-V": 65.4, "PBE0-D3(BJ)": 67.7, "r²SCAN-D4": 57.4, "LC-ωPBE-D3(BJ)": 70.9, "ωB97M-V in C-PCM": 62.6}, {"member": "H₂O₂, keeping its O–O bond", "ωB97M-V": 102.1, "PBE0-D3(BJ)": 97.2, "r²SCAN-D4": 84.8, "LC-ωPBE-D3(BJ)": 101.7, "ωB97M-V in C-PCM": 106.3}, {"member": "acetic acid", "ωB97M-V": 80.5, "PBE0-D3(BJ)": 76.2, "r²SCAN-D4": 71.9, "LC-ωPBE-D3(BJ)": 79.7, "ωB97M-V in C-PCM": 83.3}, {"member": "water, helped by acetic acid", "ωB97M-V": 83.1, "PBE0-D3(BJ)": 83.9, "r²SCAN-D4": 76.4, "LC-ωPBE-D3(BJ)": 86.4, "ωB97M-V in C-PCM": 85.0}]}, {"quantity": "the free energy of the whole reaction with the neutral reagent, between separate molecules with no explicit water at 25 °C, in kJ/mol", "methods_and_checks": ["Each cluster is a free molecule, whose name gives the bond that breaks after a dash, or as atoms 1 and 2 of its SMILES, and one step's rate isn't a film's etch rate. The functionals' values are def2-TZVPD single points by PySCF 2.15.1, in SMD water unless another continuum is named, on B3LYP-D4's structures, which a learned potential proposed, and with B3LYP-D4's vibrations. Any CCSD(T) is Psi4 1.11's DLPNO, with MP2's correction to the basis limit and ωB97M-V's solvation. The separate reactants are the cluster alone, and the etchant with its waters, each at 1 mol/L but for water, which is pure.", "Against eight measured equilibria, ωB97M-V's net reactions are 28 kJ/mol (109%) too favourable for the four in which HF replaces a borate's OH, and 6 (47%) off on average for the rest.", {"for": ["HF"], "about": "Against the NBS tables (Wagman et al., J. Phys. Chem. Ref. Data 11, Suppl. 2, 1982), ωB97M-V in SMD hydrates a lone HF 14 kJ/mol (43%) too weakly, and a water 4 kJ/mol (16%) too strongly, which by itself makes the side with HF too high."}], "members": [{"member": "water", "ωB97M-V": -39.7, "PBE0-D3(BJ)": -37.3, "r²SCAN-D4": -43.1, "LC-ωPBE-D3(BJ)": -34.2, "CCSD(T)": -39.4, "ωB97M-V in C-PCM": -42.1}, {"member": "HF", "ωB97M-V": -73.8, "PBE0-D3(BJ)": -70.1, "r²SCAN-D4": -79.3, "LC-ωPBE-D3(BJ)": -67.3, "CCSD(T)": -74.5, "ωB97M-V in C-PCM": -73.9}, {"member": "H₃PO₄", "ωB97M-V": -32.2, "PBE0-D3(BJ)": -30.3, "r²SCAN-D4": -34.7, "LC-ωPBE-D3(BJ)": -28.7, "CCSD(T)": -33.6, "ωB97M-V in C-PCM": -36.5}, {"member": "H₂SO₄", "ωB97M-V": -25.3, "PBE0-D3(BJ)": -22.9, "r²SCAN-D4": -28.0, "LC-ωPBE-D3(BJ)": -21.3, "CCSD(T)": -26.3, "ωB97M-V in C-PCM": -27.7}, {"member": "HCl", "ωB97M-V": -29.9, "PBE0-D3(BJ)": -32.6, "r²SCAN-D4": -33.7, "LC-ωPBE-D3(BJ)": -26.2, "CCSD(T)": -29.1, "ωB97M-V in C-PCM": -26.8}, {"member": "NH₃", "ωB97M-V": 4.7, "PBE0-D3(BJ)": 5.0, "r²SCAN-D4": 4.2, "LC-ωPBE-D3(BJ)": 6.9, "CCSD(T)": 5.5, "ωB97M-V in C-PCM": 8.0}, {"member": "NH₂OH, by its O", "ωB97M-V": -25.7, "PBE0-D3(BJ)": -21.7, "r²SCAN-D4": -29.2, "LC-ωPBE-D3(BJ)": -18.5, "CCSD(T)": -26.5, "ωB97M-V in C-PCM": -25.2}, {"member": "H₂O₂, keeping its O–O bond", "ωB97M-V": -15.9, "PBE0-D3(BJ)": -12.1, "r²SCAN-D4": -21.3, "LC-ωPBE-D3(BJ)": -8.1, "CCSD(T)": -16.7, "ωB97M-V in C-PCM": -19.2}, {"member": "acetic acid", "ωB97M-V": -16.4, "PBE0-D3(BJ)": -12.4, "r²SCAN-D4": -18.4, "LC-ωPBE-D3(BJ)": -10.2, "CCSD(T)": -16.8, "ωB97M-V in C-PCM": -18.8}], "agreement": {"margin": 4.0, "all methods": {"on_each_member's_sign": {"agree": 9, "disagree": 0}, "on_each_pair's_order": {"agree": 31, "disagree": 0, "too_close_to_tell": 5}}, "PBE0-D3(BJ) against ωB97M-V": {"on_each_member's_sign": {"agree": 9, "disagree": 0}, "on_each_pair's_order": {"agree": 33, "disagree": 0, "too_close_to_tell": 3}, "mean_difference": 2.2, "mean_absolute_difference_as_percent_of_the_mean_size": 9.6, "mean_absolute_difference_in_changes_between_members_as_percent_of_their_mean_size": 10.2}, "r²SCAN-D4 against ωB97M-V": {"on_each_member's_sign": {"agree": 9, "disagree": 0}, "on_each_pair's_order": {"agree": 33, "disagree": 0, "too_close_to_tell": 3}, "mean_difference": -3.26, "mean_absolute_difference_as_percent_of_the_mean_size": 11.1, "mean_absolute_difference_in_changes_between_members_as_percent_of_their_mean_size": 8.0}, "LC-ωPBE-D3(BJ) against ωB97M-V": {"on_each_member's_sign": {"agree": 9, "disagree": 0}, "on_each_pair's_order": {"agree": 33, "disagree": 0, "too_close_to_tell": 3}, "mean_difference": 5.18, "mean_absolute_difference_as_percent_of_the_mean_size": 17.7, "mean_absolute_difference_in_changes_between_members_as_percent_of_their_mean_size": 9.8}, "CCSD(T) against ωB97M-V": {"on_each_member's_sign": {"agree": 9, "disagree": 0}, "on_each_pair's_order": {"agree": 31, "disagree": 0, "too_close_to_tell": 5}, "mean_difference": -0.356, "mean_absolute_difference_as_percent_of_the_mean_size": 2.7, "mean_absolute_difference_in_changes_between_members_as_percent_of_their_mean_size": 4.0}, "ωB97M-V in C-PCM against ωB97M-V": {"on_each_member's_sign": {"agree": 9, "disagree": 0}, "on_each_pair's_order": {"agree": 31, "disagree": 0, "too_close_to_tell": 5}, "mean_difference": -0.889, "mean_absolute_difference_as_percent_of_the_mean_size": 8.3, "mean_absolute_difference_in_changes_between_members_as_percent_of_their_mean_size": 13.7}}}]}